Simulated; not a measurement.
{"formula": "BaSi2O5", "space_group": "C2/c", "property": "point defect", "of": {"defect": "P on Si's site", "site": ["Si", "8f", 0.0664, 0.1069, 0.7711]}, "method": {"name": "DD-RSH-CAM supercell at one k-point, with the atoms held where r²SCAN left them after a search in PBEsol, and corrected for its size", "program": "VASP 6.6.1, with our DFT code for the band gap and the permittivities, and pydefect 0.10.1 for the correction", "known_error": "Seventeen donors' levels were 0.19 eV from measured ones on average, but the six deeper than 0.1 eV were 0.4 off and the worst 1.7."}, "notes": ["VASP then ran DD-RSH-CAM on four of the defect's structures and on the perfect cell, with the atoms held. Those are the states that were stable in r²SCAN or might become so, and the hybrid hasn't tested any other charge. The valence-band top is the perfect cell's highest level, moved by r²SCAN's step from its k-point to the true top, and the gap of 9.1 eV is DD-RSH-CAM's by our DFT code. DD-RSH-CAM's share of exact exchange falls from 100% at short range to 38% at long range, which is the inverse of the crystal's electronic permittivity, and is half way between at 0.4 Å.", "Only the nearest neighbours are listed, so longer bonds may be left out.", "In our tests on nine oxides of Zn, Cd or main-group metals, DD-RSH-CAM's gap was always wider than the measured one, by 0.7 eV on average. So this gap may be too wide, and levels may lie nearer one edge or both than is given.", "The remaining notes are on the crystal's structure and ground state.", "The gap in r²SCAN is typically 20 to 30% too narrow, by our tests."], "caution": "Some of these results are doubtful; see the notes after them.", "structure": {"cell": {"a": 23.231, "b": 4.657, "c": 13.655, "beta": 97.53}, "sites": [["Ba", "4a", 0, 0, 0], ["Ba", "8f", 0.1638, 0.4523, 0.4362], ["Si", "8f", 0.0664, 0.1069, 0.7711], ["Si", "8f", 0.1022, 0.4116, 0.1504], ["Si", "8f", 0.237, 0.3758, 0.1795], ["O", "4e", 0, 0.77, 0.25], ["O", "8f", 0.0705, 0.4665, 0.5498], ["O", "8f", 0.0693, 0.1217, 0.1807], ["O", "8f", 0.0864, 0.0064, 0.3789], ["O", "8f", 0.1077, 0.3792, 0.7476], ["O", "8f", 0.1687, 0.322, 0.1355], ["O", "8f", 0.2297, 0.0072, 0.9061], ["O", "8f", 0.2369, 0.4354, 0.7806]], "relaxed_in": "r²SCAN", "starting_structure": "a measured one from the Crystallography Open Database"}, "values": {"host_band_gap_eV": 9.13, "stable_charges": [1, -1], "transition_levels": [{"charges": "+1/-1", "above_valence_band_eV": 7.13, "below_conduction_band_eV": 1.99}]}, "ground_state": {"method": "r²SCAN", "program": "our DFT code", "energy_above_hull_meV_per_atom": 0, "magnetic_order": "none"}, "notes_on_the_results": {"notes": ["Charges from +1 to −1 were calculated, in a supercell of 96 atoms whose images lie 9.3 Å apart. There, at one mean-value k-point, away from Γ, VASP relaxed 14 defect structures with PBEsol, and then, with r²SCAN, the best at each charge that the defect held. A relaxation stops, often at its first step in the second functional, once it is predicted to gain under 4 meV more in the first or 8 meV in the second, and that gain is counted. One that runs out of steps may have up to 50 meV left. The size correction (after Kumagai and Oba) uses a static permittivity of 6.7 to 9.2 by axis. Of three sites it is on the one that is lowest at a charge of +1, by 0.01 and 0.04 eV in PBEsol. Its other charges were started only there, and on another site its levels may differ.", "As the Fermi level rises through the gap, the defect's charge goes from +1 to −1. (+1/−1) lies 7.13 eV above the valence-band top and 1.99 eV below the conduction-band bottom. It takes more than one electron at once (negative U), and there the charge 0 lies 0.97 eV higher.", "Counting from the valence-band top, the study from r²SCAN's energies, in HSE06's gap of 6.6 eV, has (+1/0) at 4.80 eV; (0/−1) unsettled at 5.22 eV. That puts (+1/0) 1.77 eV below HSE06's conduction-band bottom. That study's energy at a charge of 0 isn't plain r²SCAN's, whose self-interaction tends to spread a carrier. The trapped electron's energy is taken from its orbital, as calculated in the same structure without that carrier. Not all of that study's levels are settled.", "At a charge of +1, it has 4 O at 1.48 to 1.56 Å, where Si had 4 O at 1.58 to 1.65 Å. At a charge of −1, it has 3 O at 1.56 to 1.66 Å, where Si had 4 O at 1.58 to 1.65 Å (of which 1 O is now 2.48 Å away), and lies 0.4 Å off the site, and one O atom has moved 1.0 Å off its site.", "At a charge of −1, DD-RSH-CAM leaves a force of 1.5 eV/Å, net of any in the perfect cell, on an atom, so that state might gain up to some tenths of an eV by relaxing. With self-interaction taken out, the study in r²SCAN traps an electron 1.77 eV from the conduction-band bottom, at a charge of 0. Methods can differ by half an eV or more on such a carrier, even on one structure.", "Another form of this crystal is 5 meV per atom lower, so this one may be unstable to a distortion that this supercell can't hold."]}, "run_times": {"this_property": ["Our DFT code, r²SCAN DFPT permittivity and Born charges with their ground state (48 atoms, 15 k-points, further k-points of its own for the field's response): 22 s on 16 vCPUs (AMD EPYC 9R05).", "Our DFT code, RPA@r²SCAN dielectric matrix at one q-point with its ground state (48 atoms, 3 k-points, 3,055 empty bands, 100 eV screening cutoff): 7.0 min on 16 vCPUs (AMD EPYC).", "Our DFT code, DD-RSH-CAM single point (48 atoms, 10 k-points): 3.5 min on 32 vCPUs (AMD EPYC).", "Our DFT code, r²SCAN single point (48 atoms, 15 k-points): 13 s on 16 vCPUs (AMD EPYC).", "Our DFT code, HSE06 single point (48 atoms, 10 k-points): 2.6 min on 32 vCPUs (AMD EPYC).", "Our DFT code, r²SCAN single point with band energies (48 atoms, 48 k-points, bands at 4 k-points): 21 s on 16 vCPUs (AMD EPYC).", "Our DFT code, r²SCAN DFPT Γ-point phonons, permittivity and Born charges with their ground state (48 atoms, 15 k-points, further k-points of its own for the field's response): 2.3 min on 16 vCPUs (AMD EPYC).", "pydefect, finite-size charge corrections, 20 runs: 2 to 4 s each on 4 vCPUs, summing to 51 s.", "Its runs, timed or not, include those on the perfect crystal, and the semilocal search for the defect's structures."]}}